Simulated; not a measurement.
{"formula": "Zr5Sn4", "space_group": "P6_3/mcm", "property": "Mössbauer parameters", "of": {"nucleus": "119Sn"}, "method": {"name": "r²SCAN", "program": "dft", "known_error": "In our tests its isomer shifts missed 27 measured ones by 0.12 mm/s on average, and its splittings were typically a quarter off, and too large for tin(II)."}, "notes": ["The parameters are for atoms at rest. Velocities are for the γ ray of 23.87 keV. The splitting has the sign of eQVzz, for the excited level's tabulated quadrupole moment Q of −132 mb (Stone, IAEA, INDC(NDS)-0833, 2021). A site's number counts its element's sites in the structure's order.", "The isomer shift is against CaSnO₃ or SnO₂, from the density at the nucleus by a straight line that is fitted to the measured shifts of 27 sites. How well it ranks similar crystals hasn't been tested.", "Spin–orbit coupling is left out, which can move the gradients at and beside Sn. In our tests it moved some heavy elements' by next to nothing, and Bi's in Bi₂Se₃ by over half.", "Where the asymmetry is near 1, the signs and Vzz's axis say little."], "caution": "The crystal's structure or ground state is in some doubt; see the notes after the results.", "structure": {"cell": {"a": 8.825, "c": 5.957}, "sites": [["Zr", "4d", "1/3", "2/3", 0], ["Zr", "6g", 0.2796, 0, 0.25], ["Sn", "2b", 0, 0, 0], ["Sn", "6g", 0.6126, 0, 0.25]], "relaxed_in": "r²SCAN", "starting_structure": "a calculated one from the Materials Project"}, "values": {"sites": {"Sn1": {"isomer_shift_mm_per_s": 1.92, "quadrupole_splitting_mm_per_s": -1.43, "Vzz_1e21_V_per_m2": 17.2, "asymmetry": 0, "Vzz_axis": "along c (towards a neighbouring Sn)"}, "Sn2": {"isomer_shift_mm_per_s": 1.7, "quadrupole_splitting_mm_per_s": 0.63, "Vzz_1e21_V_per_m2": -6.75, "asymmetry": 0.88, "Vzz_axis": "at right angles to c"}}, "mean_isomer_shift_mm_per_s": 1.75}, "ground_state": {"method": "r²SCAN", "program": "dft", "energy_above_hull_meV_per_atom": 0, "magnetic_order": "none"}, "notes_on_the_results": {"notes": ["By Löwdin's projections, Sn1's valence shell holds 1.31 s and 2.93 p electrons, of which the p orbital along the axis of Vzz holds 0.84 electrons, and the two across it 1.04 each on average; Sn2's valence shell holds 1.34 s and 3.09 p electrons, of which the p orbital along the axis of Vzz holds 1.10 electrons, and the two across it 0.99 each on average. These counts move charge from anions to cations, so they compare only between sites with like neighbours, and to about 0.03 electron. In our tests such counts followed large changes of a gradient, but not always those of about 10%. In a few test crystals an s electron was worth about +3.6 mm/s of shift, and a p electron −0.4.", "The remaining notes are on the crystal's structure and ground state.", "Learned potentials relaxed some other structures of this formula and put them higher, and DFT didn't calculate them, so one may still be lower."]}, "run_times": {"this_property": ["r²SCAN single point with electric field gradients, 2 runs (18 atoms): 9 s (324 k-points) and 18 s (704 k-points) on 16 vCPUs (AMD EPYC).", "r²SCAN single point (18 atoms, 324 k-points): 17 s on 16 vCPUs (AMD EPYC).", "Together these used 12 vCPU-minutes."]}}